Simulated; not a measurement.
{"material": "amorphous Zr₀.₉Sc₀.₁O₁.₉₅ on GaN", "family": "amorphous insulators on GaN and silicon carbide", "design": {"channel": "GaN", "host": "Zr", "guest": "Sc", "share": 0.1, "nitrogen": 0}, "what": "one periodic stack of amorphous Zr₀.₉Sc₀.₁O₁.₉₅ and GaN(0001), with two interfaces", "formula": "Ga120Sc4Zr32H18N120O79", "method": "Quenched from the melt with the learned potential PET-MAD, and partly relaxed in r²SCAN with the channel's inner planes held. The barriers use this stack's line-up, HSE06 edges for the channel, and dielectric-dependent PBE0 edges for the vibrating glass. The channel is two mirrored halves, whose backs are capped with hydrogen and face each other across a gap.", "check_against_measurements": {"summary": "Barriers for holes were compared with 18 photoemission values from three groups, mostly of simple oxides on GaN. A change of insulator within one group's values was 0.63 eV off, against 1.03 eV for predicting no change, but among the metal oxides alone it was hardly better than predicting no change. Barriers for electrons failed the same check (1.6 eV off, no better than no change), and oxynitrides, the interface's own dipole and the other properties are unchecked.", "properties": {"barrier for holes": {"bar": "missed, with an error in a change of 0.63 eV, where 0.5 was allowed and predicting no change gives 1.03", "least_change_taken_as_resolved": "0.65 eV"}}, "failed": {"barrier for electrons": "an error in a change of 1.63 eV, against a bar of 0.50 and 1.60 for predicting no change"}}, "known_limit": "Against 12 measured cases on GaN and SiC, ten of this method's conduction edges were within about 0.8 eV, as often high as low. MgO's was about 3 eV too low, and that of an oxide of Al and Ti 1.5 eV too high. So a change in the barrier for electrons between insulators was no better than predicting none.", "caveats": ["By our own rule, a cell is partly crystallised if its cations' strongest Bragg peak is over half a perfect crystal's. Glassy ones have 0.15 to 0.4 of it, and some lie between.", "The hybrid's gaps of these glasses can miss those of real films by about 2 eV either way. Silica's is 9.9 eV against a measured 8.9 (Afanas'ev and Stesmans, 2000), and MgO's barriers on GaN are 2.3 eV for holes and 0.1 for electrons, against a measured 1.2 and 2.8 (Supardan and colleagues, 2019)."], "against_photoemission": "This very pair wasn't compared. In the check's ZrO₂ on GaN, the insulator's conduction edge over the channel's valence edge is 0.32 eV below one group's measured value, and the barrier for holes is 0.75 eV above one group's measured value. This design may miss by another amount.", "quench_ps": 13.8, "partly_crystallised": false, "strongest_bragg_peak_of_the_cations": 0.231, "barriers_ev": {"electrons": 1.549, "holes": 0.917}, "r2scan_gap_at_one_k_point_ev": 2.41, "largest_force_left_ev_angstrom": 0.055, "structure_from_learned_potential": {"lattice_angstrom": [[9.567, 5.524, 0.0], [-9.567, 5.524, 0.0], [0.0, 0.0, 45.049]], "sites_fractional": [["Ga", 0.0017, 0.4955, 0.6235], ["Ga", 0.1674, 0.8327, 0.6214], ["Ga", 0.0014, 0.9948, 0.6237], ["Ga", 0.1715, 0.3286, 0.6212], ["Ga", 0.3306, 0.662, 0.6249], ["Ga", 0.3376, 0.165, 0.624], ["Ga", 0.5017, 0.5002, 0.6228], ["Ga", 0.6673, 0.8305, 0.6233], ["Ga", 0.5019, 0.9968, 0.6241], ["Ga", 0.6687, 0.3326, 0.6148], ["Ga", 0.8345, 0.6669, 0.6206], ["Ga", 0.837, 0.1617, 0.6256], ["N", 0.1661, 0.6641, 0.6088], ["N", 0.3397, 0.0012, 0.6088], ["N", 0.1703, 0.1594, 0.6083], ["N", 0.3353, 0.4993, 0.6085], ["N", 0.4983, 0.8297, 0.6099], ["N", 0.5014, 0.3334, 0.608], ["N", 0.665, 0.6648, 0.6077], ["N", 0.8346, 0.9967, 0.6091], ["N", 0.6711, 0.1649, 0.6096], ["N", 0.8366, 0.4987, 0.608], ["N", 0.0005, 0.8318, 0.6073], ["N", 0.001, 0.3272, 0.6092], ["Ga", 0.1671, 0.6664, 0.5656], ["Ga", 0.3345, 0.0006, 0.5655], ["Ga", 0.1668, 0.1649, 0.5653], ["Ga", 0.3336, 0.5006, 0.5654], ["Ga", 0.4993, 0.8321, 0.5661], ["Ga", 0.498, 0.3333, 0.5643], ["Ga", 0.6659, 0.6667, 0.565], ["Ga", 0.8338, 0.9994, 0.5658], ["Ga", 0.6675, 0.1641, 0.5649], ["Ga", 0.8359, 0.5018, 0.5642], ["Ga", 0.0004, 0.8342, 0.5647], ["Ga", 0.9996, 0.332, 0.5657], ["N", 0.0, 0.5, 0.551], ["N", 0.1667, 0.8333, 0.551], ["N", 0.0, 0.0, 0.551], ["N", 0.1667, 0.3333, 0.551], ["N", 0.3333, 0.6667, 0.551], ["N", 0.3333, 0.1667, 0.551], ["N", 0.5, 0.5, 0.551], ["N", 0.6667, 0.8333, 0.551], ["N", 0.5, 0.0, 0.551], ["N", 0.6667, 0.3333, 0.551], ["N", 0.8333, 0.6667, 0.551], ["N", 0.8333, 0.1667, 0.551], ["Ga", 0.0, 0.5, 0.5075], ["Ga", 0.1667, 0.8333, 0.5075], ["Ga", 0.0, 0.0, 0.5075], ["Ga", 0.1667, 0.3333, 0.5075], ["Ga", 0.3333, 0.6667, 0.5075], ["Ga", 0.3333, 0.1667, 0.5075], ["Ga", 0.5, 0.5, 0.5075], ["Ga", 0.6667, 0.8333, 0.5075], ["Ga", 0.5, 0.0, 0.5075], ["Ga", 0.6667, 0.3333, 0.5075], ["Ga", 0.8333, 0.6667, 0.5075], ["Ga", 0.8333, 0.1667, 0.5075], ["N", 0.1667, 0.6667, 0.4933], ["N", 0.3333, 1.0, 0.4933], ["N", 0.1667, 0.1667, 0.4933], ["N", 0.3333, 0.5, 0.4933], ["N", 0.5, 0.8333, 0.4933], ["N", 0.5, 0.3333, 0.4933], ["N", 0.6667, 0.6667, 0.4933], ["N", 0.8333, 1.0, 0.4933], ["N", 0.6667, 0.1667, 0.4933], ["N", 0.8333, 0.5, 0.4933], ["N", 0.0, 0.8333, 0.4933], ["N", 1.0, 0.3333, 0.4933], ["Ga", 0.1667, 0.6667, 0.4499], ["Ga", 0.3333, 1.0, 0.4499], ["Ga", 0.1667, 0.1667, 0.4499], ["Ga", 0.3333, 0.5, 0.4499], ["Ga", 0.5, 0.8333, 0.4499], ["Ga", 0.5, 0.3333, 0.4499], ["Ga", 0.6667, 0.6667, 0.4499], ["Ga", 0.8333, 1.0, 0.4499], ["Ga", 0.6667, 0.1667, 0.4499], ["Ga", 0.8333, 0.5, 0.4499], ["Ga", 0.0, 0.8333, 0.4499], ["Ga", 1.0, 0.3333, 0.4499], ["N", 0.0, 0.5, 0.4357], ["N", 0.1667, 0.8333, 0.4357], ["N", 0.0, 0.0, 0.4357], ["N", 0.1667, 0.3333, 0.4357], ["N", 0.3333, 0.6667, 0.4357], ["N", 0.3333, 0.1667, 0.4357], ["N", 0.5, 0.5, 0.4357], ["N", 0.6667, 0.8333, 0.4357], ["N", 0.5, 0.0, 0.4357], ["N", 0.6667, 0.3333, 0.4357], ["N", 0.8333, 0.6667, 0.4357], ["N", 0.8333, 0.1667, 0.4357], ["Ga", 0.0, 0.5, 0.3922], ["Ga", 0.1667, 0.8333, 0.3922], ["Ga", 0.0, 0.0, 0.3922], ["Ga", 0.1667, 0.3333, 0.3922], ["Ga", 0.3333, 0.6667, 0.3922], ["Ga", 0.3333, 0.1667, 0.3922], ["Ga", 0.5, 0.5, 0.3922], ["Ga", 0.6667, 0.8333, 0.3922], ["Ga", 0.5, 0.0, 0.3922], ["Ga", 0.6667, 0.3333, 0.3922], ["Ga", 0.8333, 0.6667, 0.3922], ["Ga", 0.8333, 0.1667, 0.3922], ["N", 0.1667, 0.6667, 0.378], ["N", 0.3333, 1.0, 0.378], ["N", 0.1667, 0.1667, 0.378], ["N", 0.3333, 0.5, 0.378], ["N", 0.5, 0.8333, 0.378], ["N", 0.5, 0.3333, 0.378], ["N", 0.6667, 0.6667, 0.378], ["N", 0.8333, 1.0, 0.378], ["N", 0.6667, 0.1667, 0.378], ["N", 0.8333, 0.5, 0.378], ["N", 0.0, 0.8333, 0.378], ["N", 1.0, 0.3333, 0.378], ["H", 0.3333, 1.0, 0.3554], ["H", 0.1667, 0.1667, 0.3554], ["H", 0.3333, 0.5, 0.3554], ["H", 0.5, 0.8333, 0.3554], ["H", 0.6667, 0.6667, 0.3554], ["H", 0.6667, 0.1667, 0.3554], ["H", 0.8333, 0.5, 0.3554], ["H", 0.0, 0.8333, 0.3554], ["H", 1.0, 0.3333, 0.3554], ["Ga", 0.9998, 0.5066, 0.0026], ["Ga", 0.1692, 0.8408, 0.0016], ["Ga", 0.9983, 0.0003, 0.0069], ["Ga", 0.1585, 0.3383, 0.9984], ["Ga", 0.336, 0.6691, 0.9984], ["Ga", 0.3358, 0.1681, 0.9976], ["Ga", 0.4916, 0.4969, 0.9995], ["Ga", 0.6649, 0.8331, 0.9983], ["Ga", 0.499, 0.9983, 0.9992], ["Ga", 0.6653, 0.3364, 0.9988], ["Ga", 0.8285, 0.6656, 0.0014], ["Ga", 0.8307, 0.1714, 0.9998], ["N", 0.1717, 0.6738, 0.014], ["N", 0.3364, 0.0051, 0.0143], ["N", 0.167, 0.1709, 0.0115], ["N", 0.3269, 0.4997, 0.014], ["N", 0.5001, 0.8344, 0.014], ["N", 0.4964, 0.3333, 0.0141], ["N", 0.6601, 0.6652, 0.0134], ["N", 0.8314, 0.0022, 0.0136], ["N", 0.6616, 0.1666, 0.0134], ["N", 0.8298, 0.5005, 0.0153], ["N", 0.9994, 0.8348, 0.0159], ["N", 0.9966, 0.3363, 0.0153], ["Ga", 0.1684, 0.6677, 0.0576], ["Ga", 0.3348, 0.0014, 0.0575], ["Ga", 0.1693, 0.1696, 0.0574], ["Ga", 0.3327, 0.5004, 0.0572], ["Ga", 0.4996, 0.8334, 0.0571], ["Ga", 0.5, 0.3334, 0.0571], ["Ga", 0.665, 0.6662, 0.0571], ["Ga", 0.831, 0.0001, 0.058], ["Ga", 0.6654, 0.1667, 0.057], ["Ga", 0.8322, 0.4993, 0.0581], ["Ga", 0.0001, 0.8321, 0.059], ["Ga", 0.9999, 0.3335, 0.0579], ["N", 0.0, 0.5, 0.0719], ["N", 0.1667, 0.8333, 0.0719], ["N", 0.0, 0.0, 0.0719], ["N", 0.1667, 0.3333, 0.0719], ["N", 0.3333, 0.6667, 0.0719], ["N", 0.3333, 0.1667, 0.0719], ["N", 0.5, 0.5, 0.0719], ["N", 0.6667, 0.8333, 0.0719], ["N", 0.5, 0.0, 0.0719], ["N", 0.6667, 0.3333, 0.0719], ["N", 0.8333, 0.6667, 0.0719], ["N", 0.8333, 0.1667, 0.0719], ["Ga", 0.0, 0.5, 0.1153], ["Ga", 0.1667, 0.8333, 0.1153], ["Ga", 0.0, 0.0, 0.1153], ["Ga", 0.1667, 0.3333, 0.1153], ["Ga", 0.3333, 0.6667, 0.1153], ["Ga", 0.3333, 0.1667, 0.1153], ["Ga", 0.5, 0.5, 0.1153], ["Ga", 0.6667, 0.8333, 0.1153], ["Ga", 0.5, 0.0, 0.1153], ["Ga", 0.6667, 0.3333, 0.1153], ["Ga", 0.8333, 0.6667, 0.1153], ["Ga", 0.8333, 0.1667, 0.1153], ["N", 0.1667, 0.6667, 0.1295], ["N", 0.3333, 1.0, 0.1295], ["N", 0.1667, 0.1667, 0.1295], ["N", 0.3333, 0.5, 0.1295], ["N", 0.5, 0.8333, 0.1295], ["N", 0.5, 0.3333, 0.1295], ["N", 0.6667, 0.6667, 0.1295], ["N", 0.8333, 1.0, 0.1295], ["N", 0.6667, 0.1667, 0.1295], ["N", 0.8333, 0.5, 0.1295], ["N", 0.0, 0.8333, 0.1295], ["N", 1.0, 0.3333, 0.1295], ["Ga", 0.1667, 0.6667, 0.173], ["Ga", 0.3333, 1.0, 0.173], ["Ga", 0.1667, 0.1667, 0.173], ["Ga", 0.3333, 0.5, 0.173], ["Ga", 0.5, 0.8333, 0.173], ["Ga", 0.5, 0.3333, 0.173], ["Ga", 0.6667, 0.6667, 0.173], ["Ga", 0.8333, 1.0, 0.173], ["Ga", 0.6667, 0.1667, 0.173], ["Ga", 0.8333, 0.5, 0.173], ["Ga", 0.0, 0.8333, 0.173], ["Ga", 1.0, 0.3333, 0.173], ["N", 0.0, 0.5, 0.1872], ["N", 0.1667, 0.8333, 0.1872], ["N", 0.0, 0.0, 0.1872], ["N", 0.1667, 0.3333, 0.1872], ["N", 0.3333, 0.6667, 0.1872], ["N", 0.3333, 0.1667, 0.1872], ["N", 0.5, 0.5, 0.1872], ["N", 0.6667, 0.8333, 0.1872], ["N", 0.5, 0.0, 0.1872], ["N", 0.6667, 0.3333, 0.1872], ["N", 0.8333, 0.6667, 0.1872], ["N", 0.8333, 0.1667, 0.1872], ["Ga", 0.0, 0.5, 0.2306], ["Ga", 0.1667, 0.8333, 0.2306], ["Ga", 0.0, 0.0, 0.2306], ["Ga", 0.1667, 0.3333, 0.2306], ["Ga", 0.3333, 0.6667, 0.2306], ["Ga", 0.3333, 0.1667, 0.2306], ["Ga", 0.5, 0.5, 0.2306], ["Ga", 0.6667, 0.8333, 0.2306], ["Ga", 0.5, 0.0, 0.2306], ["Ga", 0.6667, 0.3333, 0.2306], ["Ga", 0.8333, 0.6667, 0.2306], ["Ga", 0.8333, 0.1667, 0.2306], ["N", 0.1667, 0.6667, 0.2448], ["N", 0.3333, 1.0, 0.2448], ["N", 0.1667, 0.1667, 0.2448], ["N", 0.3333, 0.5, 0.2448], ["N", 0.5, 0.8333, 0.2448], ["N", 0.5, 0.3333, 0.2448], ["N", 0.6667, 0.6667, 0.2448], ["N", 0.8333, 1.0, 0.2448], ["N", 0.6667, 0.1667, 0.2448], ["N", 0.8333, 0.5, 0.2448], ["N", 0.0, 0.8333, 0.2448], ["N", 1.0, 0.3333, 0.2448], ["H", 0.3333, 1.0, 0.2675], ["H", 0.1667, 0.1667, 0.2675], ["H", 0.3333, 0.5, 0.2675], ["H", 0.5, 0.8333, 0.2675], ["H", 0.6667, 0.6667, 0.2675], ["H", 0.6667, 0.1667, 0.2675], ["H", 0.8333, 0.5, 0.2675], ["H", 0.0, 0.8333, 0.2675], ["H", 1.0, 0.3333, 0.2675], ["O", 0.6626, 0.8515, 0.9584], ["Zr", 0.6218, 0.1735, 0.8768], ["Zr", 0.343, 0.351, 0.6926], ["O", 0.4711, 0.1741, 0.9052], ["Zr", 0.4744, 0.1213, 0.6945], ["O", 0.7099, 0.3721, 0.8563], ["O", 0.5498, 0.6899, 0.8391], ["O", 0.4502, 0.2748, 0.7205], ["O", 0.9049, 0.7828, 0.7141], ["O", 0.457, 0.5611, 0.7806], ["O", 0.3895, 0.4133, 0.9035], ["O", 0.487, 0.2854, 0.7763], ["O", 0.6602, 0.1577, 0.7152], ["O", 0.9995, 0.2292, 0.8319], ["O", 0.3931, 0.1998, 0.6643], ["Zr", 0.7931, 0.2644, 0.7489], ["O", 0.5061, 0.4963, 0.6643], ["O", 0.7354, 0.1073, 0.8505], ["Zr", 0.9467, 0.3659, 0.9357], ["O", 0.2519, 0.31, 0.7633], ["O", 0.968, 0.4438, 0.7313], ["O", 0.9401, 0.0029, 0.7885], ["O", 0.719, 0.5129, 0.7131], ["Zr", 0.1368, 0.4079, 0.7567], ["Zr", 0.9177, 0.6118, 0.7372], ["O", 0.5314, 0.0178, 0.6652], ["O", 0.2983, 0.9826, 0.7138], ["Zr", 0.8456, 0.103, 0.8086], ["Zr", 0.5128, 0.3525, 0.932], ["Zr", 0.1634, 0.6298, 0.8853], ["O", 0.9468, 0.243, 0.7689], ["O", 0.964, 0.5469, 0.9094], ["Sc", 0.6141, 0.8898, 0.8596], ["O", 0.7525, 0.6706, 0.8573], ["O", 0.3623, 0.0014, 0.7656], ["Zr", 0.3485, 0.9963, 0.9314], ["O", 0.1306, 0.3594, 0.9579], ["Zr", 0.2749, 0.1267, 0.752], ["O", 0.9294, 0.7654, 0.9031], ["Zr", 0.8597, 0.8913, 0.7489], ["O", 0.3622, 0.6662, 0.957], ["Zr", 0.371, 0.644, 0.8161], ["O", 0.6568, 0.3604, 0.959], ["O", 0.808, 0.2687, 0.8996], ["O", 0.9205, 0.7449, 0.81], ["Zr", 0.6762, 0.3348, 0.8101], ["O", 0.0061, 0.5377, 0.9622], ["Zr", 0.6837, 0.6535, 0.6886], ["O", 0.4441, 0.4605, 0.9594], ["Zr", 0.4084, 0.9756, 0.808], ["O", 0.8577, 0.6985, 0.9624], ["O", 0.9932, 0.4729, 0.6635], ["Zr", 0.825, 0.5582, 0.878], ["O", 0.0785, 0.6934, 0.7676], ["O", 0.5148, 0.1496, 0.8338], ["O", 0.1561, 0.373, 0.7099], ["O", 0.9175, 0.0654, 0.8943], ["Sc", 0.9401, 0.2255, 0.8735], ["O", 0.1057, 0.7116, 0.711], ["O", 0.6094, 0.4828, 0.8105], ["O", 0.3936, 0.7869, 0.7793], ["Zr", 0.0972, 0.9162, 0.694], ["Zr", 0.5895, 0.4606, 0.7497], ["O", 0.3367, 0.4484, 0.8349], ["Zr", 0.5259, 0.8247, 0.9288], ["O", 0.6754, 0.7988, 0.7194], ["O", 0.8356, 0.1304, 0.6663], ["O", 0.2726, 0.6163, 0.7351], ["O", 0.4844, 0.87, 0.7221], ["Zr", 0.2966, 0.4828, 0.9307], ["O", 0.1713, 0.5257, 0.7924], ["Zr", 0.1433, 0.5492, 0.6927], ["O", 0.6598, 0.8222, 0.6645], ["Zr", 0.8884, 0.8899, 0.8772], ["O", 0.4607, 0.8596, 0.8326], ["O", 0.2521, 0.1338, 0.8007], ["O", 0.82, 0.6687, 0.6601], ["O", 0.169, 0.8658, 0.6605], ["Zr", 0.0752, 0.9507, 0.8127], ["Sc", 0.542, 0.5847, 0.8787], ["O", 0.8849, 0.4485, 0.8108], ["O", 0.6449, 0.788, 0.8954], ["O", 0.2184, 0.6268, 0.8433], ["Zr", 0.0072, 0.7136, 0.9382], ["O", 0.6945, 0.1643, 0.7886], ["Zr", 0.7196, 0.7053, 0.8105], ["O", 0.7912, 0.9123, 0.8366], ["O", 0.1803, 0.1416, 0.7089], ["O", 0.835, 0.2069, 0.9607], ["O", 0.4743, 0.9646, 0.9569], ["O", 0.2992, 0.6349, 0.665], ["Zr", 0.6741, 0.9707, 0.6947], ["O", 0.2058, 0.8616, 0.8166], ["O", 0.0651, 0.9775, 0.8546], ["O", 0.7503, 0.4144, 0.7617], ["Zr", 0.0615, 0.6266, 0.8128], ["O", 0.2197, 0.8077, 0.9092], ["O", 0.8625, 0.05, 0.7206], ["Zr", 0.3707, 0.354, 0.8032], ["O", 0.0143, 0.6394, 0.8571], ["O", 0.3523, 0.1587, 0.9563], ["Sc", 0.019, 0.1672, 0.6883], ["O", 0.0839, 0.9533, 0.752], ["O", 0.6514, 0.5017, 0.9039], ["Zr", 0.2758, 0.8095, 0.7432], ["O", 0.3678, 0.6509, 0.9004], ["O", 0.7653, 0.6635, 0.762], ["O", 0.1931, 0.3028, 0.6606], ["O", 0.6775, 0.8312, 0.7771], ["O", 0.5372, 0.9691, 0.8962], ["O", 0.1064, 0.4213, 0.9019], ["Zr", 0.5004, 0.7176, 0.7472], ["O", 0.4849, 0.5345, 0.7212], ["O", 0.1718, 0.8749, 0.9609], ["O", 0.0088, 0.9999, 0.6651]]}, "structure_after_r2scan": {"lattice_angstrom": [[9.567, 5.524, 0.0], [-9.567, 5.524, 0.0], [0.0, 0.0, 45.049]], "sites_fractional": [["Ga", 0.0019, 0.4964, 0.6238], ["Ga", 0.1677, 0.8346, 0.622], ["Ga", 0.0017, 0.9964, 0.624], ["Ga", 0.1723, 0.3299, 0.6215], ["Ga", 0.3305, 0.6633, 0.6251], ["Ga", 0.3388, 0.1664, 0.6243], ["Ga", 0.5022, 0.5016, 0.6232], ["Ga", 0.6676, 0.8317, 0.6234], ["Ga", 0.5021, 0.9978, 0.6244], ["Ga", 0.669, 0.3336, 0.6155], ["Ga", 0.8344, 0.6677, 0.6209], ["Ga", 0.8374, 0.1628, 0.6255], ["N", 0.166, 0.6657, 0.609], ["N", 0.3402, 0.0023, 0.609], ["N", 0.171, 0.1608, 0.6085], ["N", 0.336, 0.5008, 0.6087], ["N", 0.4987, 0.8309, 0.6099], ["N", 0.502, 0.3349, 0.6082], ["N", 0.6651, 0.6659, 0.6078], ["N", 0.8351, 0.9978, 0.6091], ["N", 0.6712, 0.1658, 0.6096], ["N", 0.8371, 0.4996, 0.6082], ["N", 0.0007, 0.8332, 0.6076], ["N", 0.0019, 0.3287, 0.6093], ["Ga", 0.167, 0.6667, 0.5658], ["Ga", 0.3345, 0.0007, 0.5657], ["Ga", 0.1669, 0.165, 0.5655], ["Ga", 0.3338, 0.5009, 0.5656], ["Ga", 0.4993, 0.8323, 0.5662], ["Ga", 0.4981, 0.3336, 0.5646], ["Ga", 0.6659, 0.6669, 0.5651], ["Ga", 0.8339, 0.9995, 0.5659], ["Ga", 0.6674, 0.1643, 0.5651], ["Ga", 0.8359, 0.5019, 0.5645], ["Ga", 0.0006, 0.8345, 0.565], ["Ga", 0.9999, 0.3323, 0.5659], ["N", 0.0, 0.5, 0.551], ["N", 0.1667, 0.8333, 0.551], ["N", 0.0, 0.0, 0.551], ["N", 0.1667, 0.3333, 0.551], ["N", 0.3333, 0.6667, 0.551], ["N", 0.3333, 0.1667, 0.551], ["N", 0.5, 0.5, 0.551], ["N", 0.6667, 0.8333, 0.551], ["N", 0.5, 0.0, 0.551], ["N", 0.6667, 0.3333, 0.551], ["N", 0.8333, 0.6667, 0.551], ["N", 0.8333, 0.1667, 0.551], ["Ga", 0.0, 0.5, 0.5075], ["Ga", 0.1667, 0.8333, 0.5075], ["Ga", 0.0, 0.0, 0.5075], ["Ga", 0.1667, 0.3333, 0.5075], ["Ga", 0.3333, 0.6667, 0.5075], ["Ga", 0.3333, 0.1667, 0.5075], ["Ga", 0.5, 0.5, 0.5075], ["Ga", 0.6667, 0.8333, 0.5075], ["Ga", 0.5, 0.0, 0.5075], ["Ga", 0.6667, 0.3333, 0.5075], ["Ga", 0.8333, 0.6667, 0.5075], ["Ga", 0.8333, 0.1667, 0.5075], ["N", 0.1667, 0.6667, 0.4933], ["N", 0.3333, 1.0, 0.4933], ["N", 0.1667, 0.1667, 0.4933], ["N", 0.3333, 0.5, 0.4933], ["N", 0.5, 0.8333, 0.4933], ["N", 0.5, 0.3333, 0.4933], ["N", 0.6667, 0.6667, 0.4933], ["N", 0.8333, 1.0, 0.4933], ["N", 0.6667, 0.1667, 0.4933], ["N", 0.8333, 0.5, 0.4933], ["N", 0.0, 0.8333, 0.4933], ["N", 1.0, 0.3333, 0.4933], ["Ga", 0.1667, 0.6667, 0.4499], ["Ga", 0.3333, 1.0, 0.4499], ["Ga", 0.1667, 0.1667, 0.4499], ["Ga", 0.3333, 0.5, 0.4499], ["Ga", 0.5, 0.8333, 0.4499], ["Ga", 0.5, 0.3333, 0.4499], ["Ga", 0.6667, 0.6667, 0.4499], ["Ga", 0.8333, 1.0, 0.4499], ["Ga", 0.6667, 0.1667, 0.4499], ["Ga", 0.8333, 0.5, 0.4499], ["Ga", 0.0, 0.8333, 0.4499], ["Ga", 1.0, 0.3333, 0.4499], ["N", 0.0, 0.5, 0.4357], ["N", 0.1667, 0.8333, 0.4357], ["N", 0.0, 0.0, 0.4357], ["N", 0.1667, 0.3333, 0.4357], ["N", 0.3333, 0.6667, 0.4357], ["N", 0.3333, 0.1667, 0.4357], ["N", 0.5, 0.5, 0.4357], ["N", 0.6667, 0.8333, 0.4357], ["N", 0.5, 0.0, 0.4357], ["N", 0.6667, 0.3333, 0.4357], ["N", 0.8333, 0.6667, 0.4357], ["N", 0.8333, 0.1667, 0.4357], ["Ga", 0.0, 0.5, 0.3922], ["Ga", 0.1667, 0.8333, 0.3922], ["Ga", 0.0, 0.0, 0.3922], ["Ga", 0.1667, 0.3333, 0.3922], ["Ga", 0.3333, 0.6667, 0.3922], ["Ga", 0.3333, 0.1667, 0.3922], ["Ga", 0.5, 0.5, 0.3922], ["Ga", 0.6667, 0.8333, 0.3922], ["Ga", 0.5, 0.0, 0.3922], ["Ga", 0.6667, 0.3333, 0.3922], ["Ga", 0.8333, 0.6667, 0.3922], ["Ga", 0.8333, 0.1667, 0.3922], ["N", 0.1667, 0.6667, 0.378], ["N", 0.3333, 1.0, 0.378], ["N", 0.1667, 0.1667, 0.378], ["N", 0.3333, 0.5, 0.378], ["N", 0.5, 0.8333, 0.378], ["N", 0.5, 0.3333, 0.378], ["N", 0.6667, 0.6667, 0.378], ["N", 0.8333, 1.0, 0.378], ["N", 0.6667, 0.1667, 0.378], ["N", 0.8333, 0.5, 0.378], ["N", 0.0, 0.8333, 0.378], ["N", 1.0, 0.3333, 0.378], ["H", 0.3333, 1.0, 0.3554], ["H", 0.1667, 0.1667, 0.3554], ["H", 0.3333, 0.5, 0.3554], ["H", 0.5, 0.8333, 0.3554], ["H", 0.6667, 0.6667, 0.3554], ["H", 0.6667, 0.1667, 0.3554], ["H", 0.8333, 0.5, 0.3554], ["H", 0.0, 0.8333, 0.3554], ["H", 1.0, 0.3333, 0.3554], ["Ga", 0.9996, 0.5059, 0.0026], ["Ga", 0.1687, 0.8404, 0.0014], ["Ga", 0.9982, 0.9998, 0.0065], ["Ga", 0.1583, 0.3376, 0.9985], ["Ga", 0.3361, 0.6683, 0.9981], ["Ga", 0.3358, 0.1672, 0.9975], ["Ga", 0.4907, 0.4955, 0.9993], ["Ga", 0.6643, 0.8323, 0.998], ["Ga", 0.4984, 0.9969, 0.9987], ["Ga", 0.6652, 0.3361, 0.9984], ["Ga", 0.8283, 0.6651, 0.0014], ["Ga", 0.83, 0.1707, 0.9998], ["N", 0.1718, 0.6735, 0.0139], ["N", 0.3362, 0.0042, 0.0142], ["N", 0.1671, 0.1705, 0.0117], ["N", 0.3268, 0.4992, 0.0141], ["N", 0.5, 0.8337, 0.0139], ["N", 0.4966, 0.3327, 0.014], ["N", 0.6595, 0.6644, 0.0134], ["N", 0.8312, 0.0015, 0.0135], ["N", 0.6608, 0.1659, 0.0133], ["N", 0.8297, 0.5, 0.0154], ["N", 0.9992, 0.8346, 0.0159], ["N", 0.9962, 0.3358, 0.0154], ["Ga", 0.1686, 0.6677, 0.0574], ["Ga", 0.3349, 0.0013, 0.0573], ["Ga", 0.1694, 0.1696, 0.0572], ["Ga", 0.3327, 0.5004, 0.0571], ["Ga", 0.4995, 0.8333, 0.057], ["Ga", 0.5001, 0.3335, 0.0569], ["Ga", 0.6648, 0.6661, 0.057], ["Ga", 0.8309, 0.0, 0.0578], ["Ga", 0.665, 0.1667, 0.0568], ["Ga", 0.832, 0.4991, 0.0579], ["Ga", 0.0, 0.8321, 0.0589], ["Ga", 0.9998, 0.3336, 0.0579], ["N", 0.0, 0.5, 0.0719], ["N", 0.1667, 0.8333, 0.0719], ["N", 0.0, 0.0, 0.0719], ["N", 0.1667, 0.3333, 0.0719], ["N", 0.3333, 0.6667, 0.0719], ["N", 0.3333, 0.1667, 0.0719], ["N", 0.5, 0.5, 0.0719], ["N", 0.6667, 0.8333, 0.0719], ["N", 0.5, 0.0, 0.0719], ["N", 0.6667, 0.3333, 0.0719], ["N", 0.8333, 0.6667, 0.0719], ["N", 0.8333, 0.1667, 0.0719], ["Ga", 0.0, 0.5, 0.1153], ["Ga", 0.1667, 0.8333, 0.1153], ["Ga", 0.0, 0.0, 0.1153], ["Ga", 0.1667, 0.3333, 0.1153], ["Ga", 0.3333, 0.6667, 0.1153], ["Ga", 0.3333, 0.1667, 0.1153], ["Ga", 0.5, 0.5, 0.1153], ["Ga", 0.6667, 0.8333, 0.1153], ["Ga", 0.5, 0.0, 0.1153], ["Ga", 0.6667, 0.3333, 0.1153], ["Ga", 0.8333, 0.6667, 0.1153], ["Ga", 0.8333, 0.1667, 0.1153], ["N", 0.1667, 0.6667, 0.1295], ["N", 0.3333, 1.0, 0.1295], ["N", 0.1667, 0.1667, 0.1295], ["N", 0.3333, 0.5, 0.1295], ["N", 0.5, 0.8333, 0.1295], ["N", 0.5, 0.3333, 0.1295], ["N", 0.6667, 0.6667, 0.1295], ["N", 0.8333, 1.0, 0.1295], ["N", 0.6667, 0.1667, 0.1295], ["N", 0.8333, 0.5, 0.1295], ["N", 0.0, 0.8333, 0.1295], ["N", 1.0, 0.3333, 0.1295], ["Ga", 0.1667, 0.6667, 0.173], ["Ga", 0.3333, 1.0, 0.173], ["Ga", 0.1667, 0.1667, 0.173], ["Ga", 0.3333, 0.5, 0.173], ["Ga", 0.5, 0.8333, 0.173], ["Ga", 0.5, 0.3333, 0.173], ["Ga", 0.6667, 0.6667, 0.173], ["Ga", 0.8333, 1.0, 0.173], ["Ga", 0.6667, 0.1667, 0.173], ["Ga", 0.8333, 0.5, 0.173], ["Ga", 0.0, 0.8333, 0.173], ["Ga", 1.0, 0.3333, 0.173], ["N", 0.0, 0.5, 0.1872], ["N", 0.1667, 0.8333, 0.1872], ["N", 0.0, 0.0, 0.1872], ["N", 0.1667, 0.3333, 0.1872], ["N", 0.3333, 0.6667, 0.1872], ["N", 0.3333, 0.1667, 0.1872], ["N", 0.5, 0.5, 0.1872], ["N", 0.6667, 0.8333, 0.1872], ["N", 0.5, 0.0, 0.1872], ["N", 0.6667, 0.3333, 0.1872], ["N", 0.8333, 0.6667, 0.1872], ["N", 0.8333, 0.1667, 0.1872], ["Ga", 0.0, 0.5, 0.2306], ["Ga", 0.1667, 0.8333, 0.2306], ["Ga", 0.0, 0.0, 0.2306], ["Ga", 0.1667, 0.3333, 0.2306], ["Ga", 0.3333, 0.6667, 0.2306], ["Ga", 0.3333, 0.1667, 0.2306], ["Ga", 0.5, 0.5, 0.2306], ["Ga", 0.6667, 0.8333, 0.2306], ["Ga", 0.5, 0.0, 0.2306], ["Ga", 0.6667, 0.3333, 0.2306], ["Ga", 0.8333, 0.6667, 0.2306], ["Ga", 0.8333, 0.1667, 0.2306], ["N", 0.1667, 0.6667, 0.2448], ["N", 0.3333, 1.0, 0.2448], ["N", 0.1667, 0.1667, 0.2448], ["N", 0.3333, 0.5, 0.2448], ["N", 0.5, 0.8333, 0.2448], ["N", 0.5, 0.3333, 0.2448], ["N", 0.6667, 0.6667, 0.2448], ["N", 0.8333, 1.0, 0.2448], ["N", 0.6667, 0.1667, 0.2448], ["N", 0.8333, 0.5, 0.2448], ["N", 0.0, 0.8333, 0.2448], ["N", 1.0, 0.3333, 0.2448], ["H", 0.3333, 1.0, 0.2675], ["H", 0.1667, 0.1667, 0.2675], ["H", 0.3333, 0.5, 0.2675], ["H", 0.5, 0.8333, 0.2675], ["H", 0.6667, 0.6667, 0.2675], ["H", 0.6667, 0.1667, 0.2675], ["H", 0.8333, 0.5, 0.2675], ["H", 0.0, 0.8333, 0.2675], ["H", 1.0, 0.3333, 0.2675], ["O", 0.6597, 0.8463, 0.9581], ["Zr", 0.6205, 0.173, 0.8762], ["Zr", 0.3431, 0.3549, 0.6933], ["O", 0.4698, 0.1689, 0.9052], ["Zr", 0.4745, 0.124, 0.6949], ["O", 0.7131, 0.3715, 0.8552], ["O", 0.5532, 0.6975, 0.8374], ["O", 0.4504, 0.2774, 0.7213], ["O", 0.9008, 0.7843, 0.7134], ["O", 0.4406, 0.559, 0.7811], ["O", 0.3817, 0.4034, 0.904], ["O", 0.4806, 0.2839, 0.7773], ["O", 0.6608, 0.1593, 0.7151], ["O", 0.0022, 0.2262, 0.8329], ["O", 0.3953, 0.2026, 0.6644], ["Zr", 0.7959, 0.2636, 0.7487], ["O", 0.5051, 0.4991, 0.6647], ["O", 0.7364, 0.1078, 0.8501], ["Zr", 0.9415, 0.3613, 0.9357], ["O", 0.2478, 0.3091, 0.7636], ["O", 0.9698, 0.4461, 0.7322], ["O", 0.9346, 0.9924, 0.7894], ["O", 0.7191, 0.5165, 0.7138], ["Zr", 0.1391, 0.4124, 0.7571], ["Zr", 0.9176, 0.6151, 0.7374], ["O", 0.53, 0.0185, 0.6655], ["O", 0.2981, 0.986, 0.7139], ["Zr", 0.8493, 0.105, 0.809], ["Zr", 0.5099, 0.3478, 0.9316], ["Zr", 0.1602, 0.6231, 0.8854], ["O", 0.95, 0.2451, 0.7697], ["O", 0.96, 0.5418, 0.9095], ["Sc", 0.6141, 0.8897, 0.8594], ["O", 0.7468, 0.6646, 0.8567], ["O", 0.3512, 0.0006, 0.7665], ["Zr", 0.3465, 0.9919, 0.9312], ["O", 0.1276, 0.3552, 0.9583], ["Zr", 0.2716, 0.1307, 0.7521], ["O", 0.9213, 0.7565, 0.9037], ["Zr", 0.8583, 0.8937, 0.7484], ["O", 0.3614, 0.6621, 0.9571], ["Zr", 0.3739, 0.6534, 0.8157], ["O", 0.6569, 0.3579, 0.9586], ["O", 0.8046, 0.2657, 0.8995], ["O", 0.9267, 0.7464, 0.8115], ["Zr", 0.6779, 0.3362, 0.8095], ["O", 0.0039, 0.5338, 0.9623], ["Zr", 0.6834, 0.6562, 0.6891], ["O", 0.4409, 0.4544, 0.9596], ["Zr", 0.4088, 0.9788, 0.8081], ["O", 0.8568, 0.695, 0.9625], ["O", 0.9931, 0.4751, 0.6638], ["Zr", 0.8219, 0.5556, 0.8781], ["O", 0.0785, 0.6997, 0.7679], ["O", 0.5151, 0.1525, 0.8336], ["O", 0.1589, 0.3784, 0.7102], ["O", 0.9049, 0.0565, 0.8955], ["Sc", 0.9374, 0.2196, 0.8744], ["O", 0.1032, 0.7143, 0.7111], ["O", 0.6146, 0.4899, 0.8072], ["O", 0.394, 0.7936, 0.7796], ["Zr", 0.096, 0.9216, 0.6943], ["Zr", 0.591, 0.4621, 0.7508], ["O", 0.3653, 0.4513, 0.8397], ["Zr", 0.5248, 0.8185, 0.928], ["O", 0.6733, 0.8023, 0.7194], ["O", 0.836, 0.1333, 0.6661], ["O", 0.2717, 0.6216, 0.7353], ["O", 0.4831, 0.8739, 0.7225], ["Zr", 0.2928, 0.4764, 0.9308], ["O", 0.1726, 0.5297, 0.7928], ["Zr", 0.1433, 0.5534, 0.693], ["O", 0.6597, 0.8249, 0.6644], ["Zr", 0.8775, 0.8813, 0.8786], ["O", 0.4585, 0.8623, 0.8333], ["O", 0.2448, 0.1369, 0.8016], ["O", 0.8161, 0.6678, 0.6602], ["O", 0.17, 0.872, 0.6609], ["Zr", 0.0768, 0.9532, 0.8156], ["Sc", 0.5252, 0.5673, 0.8749], ["O", 0.8865, 0.4521, 0.8094], ["O", 0.6375, 0.7788, 0.8943], ["O", 0.2197, 0.6243, 0.8437], ["Zr", 0.0055, 0.7085, 0.9383], ["O", 0.6959, 0.1658, 0.7885], ["Zr", 0.7276, 0.7133, 0.8103], ["O", 0.7934, 0.9134, 0.8373], ["O", 0.1831, 0.1482, 0.7082], ["O", 0.8319, 0.2022, 0.9606], ["O", 0.4709, 0.9598, 0.9569], ["O", 0.2981, 0.6395, 0.6651], ["Zr", 0.6722, 0.9729, 0.6947], ["O", 0.2081, 0.8662, 0.8184], ["O", 0.0592, 0.9723, 0.8573], ["O", 0.7458, 0.4101, 0.7611], ["Zr", 0.0614, 0.6301, 0.8132], ["O", 0.2165, 0.8014, 0.9095], ["O", 0.8611, 0.0561, 0.7209], ["Zr", 0.3717, 0.3572, 0.8038], ["O", 0.0124, 0.6336, 0.8575], ["O", 0.3514, 0.1544, 0.9564], ["Sc", 0.019, 0.1729, 0.6883], ["O", 0.0794, 0.9589, 0.7489], ["O", 0.6416, 0.4891, 0.902], ["Zr", 0.2729, 0.8132, 0.7432], ["O", 0.3615, 0.6427, 0.9004], ["O", 0.7706, 0.6693, 0.7625], ["O", 0.1928, 0.3072, 0.6609], ["O", 0.6724, 0.8292, 0.777], ["O", 0.5389, 0.9667, 0.8961], ["O", 0.1004, 0.4126, 0.9021], ["Zr", 0.4983, 0.7208, 0.7472], ["O", 0.4863, 0.5375, 0.7222], ["O", 0.1691, 0.8718, 0.9609], ["O", 0.0072, 0.0035, 0.6653]]}, "definitions": "The barrier for holes is the channel's valence edge less the insulator's, and that for electrons is the insulator's conduction edge less the channel's. By our own rule, the glass's valence edge passes over one filled level for every 20 anions, which in oxides usually puts it 0.2 to 0.7 eV under the highest, and with nitrogen can put it further. Its conduction edge passes over up to as many empty levels that are spread over fewer than ten atoms.", "run_times": ["r²SCAN and HSE06 on the channel's crystal (4 atoms): 11 s on 16 vCPUs (Intel Xeon).", "melt, quench and vibrations of the glass with PET-MAD, 6 runs (103 atoms): 1,187 to 2,094 s each on 4 vCPUs (AMD EPYC, Intel Xeon).", "r²SCAN relaxation of the glass in the DFT code, 6 runs (103 atoms): 127 to 1,680 s each on 16 vCPUs (AMD EPYC, Intel Xeon).", "levels of the glass in the DFT code, once with HSE06 and twice with dielectric-dependent PBE0, 6 runs (103 atoms): 206 to 635 s each on 16 vCPUs (AMD EPYC, Intel Xeon).", "melt and quench of the insulator on the channel with PET-MAD, 10 runs (283 atoms): 643 to 2,051 s each on 16 vCPUs (AMD EPYC, Intel Xeon).", "r²SCAN relaxation of the stack in the DFT code, 10 runs (373 atoms): 354 to 1,559 s each on 16 vCPUs (AMD EPYC, Intel Xeon)."]}